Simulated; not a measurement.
{"formula": "Sr2InRh3O8", "space_group": "R3m", "property": "band gap", "method": {"name": "HSE06, without phonons or spin–orbit coupling, but for the values that name the coupling", "program": "dft", "known_error": "In our tests on 13 compounds of Ru, Rh or Os without moments, to which it gave under 2.3 eV, HSE06's gap was always wider than the measured one, by 0.35 eV on average."}, "notes": ["If this gap lies between the filled and the empty d levels of Rh, excitations within that shell can absorb light far below it.", "Coordinates of k are in the reciprocal axes of the conventional cell."], "values": {"band_gap_eV": 2.99, "gap_type": "direct", "valence_top_at": "zone-boundary point k = (0, 0.5, 1)", "conduction_bottom_at": "zone-boundary point k = (0, 0.5, 1)", "least_direct_gap_eV": 2.99, "band_gap_with_spin_orbit_eV": 2.99}, "structure": {"cell": {"a": 6.311, "c": 17.296}, "sites": [["Sr", "3a", 0, 0, 0], ["Sr", "3a", 0, 0, 0.3423], ["In", "3a", 0, 0, 0.5177], ["Rh", "9b", 0.1642, 0.8358, 0.8264], ["O", "3a", 0, 0, 0.2114], ["O", "3a", 0, 0, 0.7716], ["O", "9b", 0.1663, 0.8337, 0.1006], ["O", "9b", 0.1799, 0.8201, 0.559]], "relaxed_in": "r²SCAN", "starting_structure": "a calculated one from the Alexandria database"}, "ground_state": {"method": "r²SCAN", "program": "dft", "energy_above_hull_meV_per_atom": 92, "band_gap_eV": 1.56, "magnetic_order": "none"}, "notes_on_the_results": {"notes": ["Spin–orbit coupling doesn't change the gap in r²SCAN on this structure, and so is taken not to change HSE06's."]}, "run_times": {"this_property": ["HSE06 single point (14 atoms, 4×4×4 k-mesh): 19 s on 16 vCPUs (AMD EPYC).", "r²SCAN+SOC single point with band energies (14 atoms, 4×4×4 k-mesh, with a search for the band edges over many further k-points): 30 s on 16 vCPUs (AMD EPYC).", "Together these used 13 vCPU-minutes.", "Of these, the runs added for a study of the band edges with spin–orbit coupling (methods run: r²SCAN+SOC) used 8.0 vCPU-minutes.", "A calculation may also rest on runs that weren't added for it."]}}